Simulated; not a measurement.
{"formula": "Cu2CoGaO4", "space_group": "P-3m1", "property": "Bader charges", "method": {"name": "r²SCAN+U (U = 2.3 eV on Co), with Bader's analysis of the density", "program": "our DFT code", "known_error": "In our tests on over 100 crystals, our DFT code's and VASP's mean charges of an element differed by 0.01 e in the median, and by about 0.3 e at most, in perchlorates, where our DFT code's match a calculation with all the electrons."}, "notes": ["Sites are numbered by element in the order of the structure's list, and are given only where an element's atoms differ by 0.05 e or more.", "A Bader charge is not an oxidation state: in a salt it's usually smaller, and in an alloy it also counts how the atoms share the space.", "Our own script averages the atoms' charges, and gives any maximum of the density on a bond between two like atoms of a non-metal or metalloid to those atoms.", "The remaining notes are on the crystal's structure and ground state.", "r²SCAN binds monovalent Cu in oxides too weakly against divalent Cu and the metal, by about 0.1 eV for each Cu atom in our test against measurement. So it makes Cu₂O unstable against CuO and Cu, though the real one is stable.", "r²SCAN+U puts Cu's and Ag's filled d levels too high, so such a compound's gap is typically 0.8 to 1.5 eV too narrow, and can close."], "structure": {"cell": {"a": 2.904, "c": 11.331}, "sites": [["Cu", "2d", "1/3", "2/3", 0.2452], ["Co", "1a", 0, 0, 0], ["Ga", "1b", 0, 0, 0.5], ["O", "2d", "1/3", "2/3", 0.0841], ["O", "2d", "1/3", "2/3", 0.4091]], "relaxed_in": "r²SCAN+U (U = 2.3 eV on Co)", "starting_structure": "a calculated one from the Open Quantum Materials Database"}, "values": {"mean_charges_e": {"Cu": 0.6, "Co": 1.5, "Ga": 2.0, "O": -1.17}, "charges_of_unlike_sites_e": {"O1": -1.05, "O2": -1.29}, "mean_basin_volumes_Å3": {"Cu": 13.6, "Co": 7.4, "Ga": 6.7, "O": 10.4}}, "ground_state": {"method": "r²SCAN+U", "program": "our DFT code", "energy_above_hull_meV_per_atom": 21, "magnetic_order": "none"}, "run_times": {"this_property": ["Our DFT code, r²SCAN+U single point with Bader charges (8 atoms, 676 k-points): 17 s on 4 vCPUs (AMD EPYC)."]}}